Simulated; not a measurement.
{"formula": "K3(B12H12)Br", "space_group": "R-3m", "property": "phonon spectrum", "method": {"name": "harmonic phonons by finite displacements in r²SCAN", "program": "The DFT code for the forces and phonopy 4.13 for the interpolation, with our own scripts for the force constants and sums", "known_error": "In our tests of r²SCAN on insulators without moments, the highest optical frequency at Γ, without any longitudinal shift, was typically 1.3% from the measured one (91 crystals) and the entropy at 298 K 1.2% (62), with nine in ten within about 6 and 4%, but one soft polar mode was 30% too low."}, "notes": ["The force constants are from frozen waves at 4 distinct wavevectors, on a superlattice that is at least 13 Å across.", "The LO–TO splitting is from Born charges and ε∞ found by perturbation theory with r²SCAN.", "The sums over the modes are given whether or not the crystal survives to each temperature, and leave out anharmonicity and thermal expansion.", "An instability between the calculated wavevectors could be missed, as could a weak one to a uniform strain.", "The Debye temperature is that of a Debye spectrum with the same mean frequency, and can lie far from the usual one, which rests on the sound waves.", "The dispersion's lines are in the reciprocal axes of the conventional cell, and run from Γ up to the wave that doubles the primitive cell. A point with * is interpolated, which is least sure for the lowest branches, and can make a real mode imaginary. At ζ = 0 the longitudinal modes have their shift for that direction.", "Wavevectors q are in the reciprocal axes of the conventional cell.", "The remaining notes are on the crystal's structure and ground state.", "The gap in r²SCAN is typically 20 to 30% too narrow, by our tests."], "caution": "Some of these results are doubtful; see the notes after them.", "structure": {"cell": {"a": 9.975, "c": 11.077}, "sites": [["K", "9d", 0.5, 0, 0.5], ["B", "18h", 0.0591, 0.9409, 0.379], ["B", "18h", 0.0959, 0.9041, 0.5289], ["H", "18h", 0.1006, 0.8994, 0.293], ["H", "18h", 0.1638, 0.8362, 0.5513], ["Br", "3a", 0, 0, 0]], "relaxed_in": "r²SCAN", "starting_structure": "a calculated one from the Materials Project"}, "values": {"has_imaginary_modes": null, "highest_frequency_cm-1": 2627, "optical_frequencies_at_gamma_cm-1": [32, 64, 64, 64, 68, 76, 76, 83, 89, 89, 96, 96, 100, 144, 144, 543, 543, 554, 559, 559, 590, 596, 596, 600, 600, 691, 691, 698, 700, 731, 731, 735, 764, 769, 774, 774, 774, 775, 784, 784, 788, 788, 801, 803, 803, 879, 902, 902, 902, 954, 954, 958, 959, 959, 966, 969, 969, 976, 976, 980, 980, 983, 998, 998, 1002, 1003, 1077, 1102, 1102, 2543, 2547, 2547, 2553, 2553, 2557, 2604, 2604, 2611, 2612, 2612, 2627], "frequencies_at_zone_boundary_cm-1": {"q = (1/2, 0, 1/2)": [21, 47, 48, 58, 61, 65, 72, 74, 75, 77, 88, 93, 94, 96, 110, 120, 121, 147, 544, 548, 554, 559, 562, 590, 595, 596, 600, 602, 685, 691, 698, 700, 730, 732, 740, 765, 767, 772, 774, 774, 781, 782, 784, 788, 789, 793, 803, 804, 880, 902, 902, 902, 949, 954, 956, 959, 963, 967, 968, 969, 974, 976, 980, 981, 982, 998, 998, 1002, 1003, 1080, 1102, 1105, 2544, 2546, 2547, 2553, 2556, 2560, 2604, 2608, 2608, 2611, 2619, 2626], "q = (0, 1/2, 1)": [28, 54, 59, 64, 67, 68, 71, 73, 74, 82, 85, 95, 102, 106, 113, 115, 117, 135, 546, 550, 554, 560, 564, 590, 593, 596, 602, 604, 683, 687, 698, 699, 730, 735, 739, 765, 770, 773, 773, 774, 777, 783, 784, 788, 788, 789, 804, 805, 881, 902, 902, 902, 946, 951, 957, 958, 964, 967, 968, 970, 973, 975, 980, 981, 981, 998, 998, 1002, 1004, 1083, 1102, 1105, 2545, 2547, 2549, 2551, 2553, 2565, 2604, 2606, 2609, 2613, 2617, 2625], "q = (0, 0, 3/2)": [52, 56, 56, 71, 73, 73, 75, 80, 80, 86, 87, 87, 104, 104, 107, 107, 120, 128, 550, 550, 553, 563, 563, 591, 593, 593, 604, 604, 683, 683, 696, 699, 734, 734, 735, 764, 770, 773, 774, 774, 775, 784, 784, 786, 789, 789, 805, 805, 882, 902, 903, 903, 946, 946, 950, 964, 964, 966, 966, 972, 973, 973, 981, 981, 981, 998, 998, 1002, 1005, 1085, 1104, 1104, 2548, 2548, 2548, 2550, 2550, 2565, 2604, 2604, 2612, 2612, 2617, 2623]}, "dispersion_cm-1": {"(ζ, 0, 0)": {"ζ = 0": [0, 0, 0, 32, 64, 64, 66, 68, 76, 78, 83, 89, 94, 96, 100, 134, 144, 144, 543, 543, 554, 559, 559, 591, 596, 596, 600, 600, 691, 691, 698, 700, 731, 732, 735, 764, 769, 774, 774, 774, 775, 784, 784, 788, 788, 801, 803, 803, 879, 902, 902, 902, 954, 954, 958, 959, 959, 966, 969, 969, 976, 976, 980, 980, 983, 997, 997, 1003, 1003, 1077, 1102, 1104, 2543, 2547, 2547, 2553, 2557, 2563, 2604, 2607, 2611, 2612, 2612, 2627], "ζ = 3/4*": [33, 59, 62, 62, 67, 69, 72, 78, 80, 86, 87, 93, 96, 103, 107, 116, 122, 128, 547, 549, 554, 561, 563, 591, 594, 596, 602, 603, 684, 687, 697, 699, 732, 733, 738, 765, 767, 773, 774, 774, 778, 783, 786, 787, 789, 790, 804, 805, 881, 902, 902, 902, 948, 950, 953, 962, 964, 966, 968, 970, 974, 974, 980, 981, 981, 998, 998, 1002, 1004, 1083, 1103, 1104, 2545, 2548, 2548, 2552, 2552, 2565, 2604, 2605, 2611, 2611, 2617, 2625], "ζ = 3/2": [28, 54, 59, 64, 67, 68, 71, 73, 74, 82, 85, 95, 102, 106, 113, 115, 117, 135, 546, 550, 554, 560, 564, 590, 593, 596, 602, 604, 683, 687, 698, 699, 730, 735, 739, 765, 770, 773, 773, 774, 777, 783, 784, 788, 788, 789, 804, 805, 881, 902, 902, 902, 946, 951, 957, 958, 964, 967, 968, 970, 973, 975, 980, 981, 981, 998, 998, 1002, 1004, 1083, 1102, 1105, 2545, 2547, 2549, 2551, 2553, 2565, 2604, 2606, 2609, 2613, 2617, 2625]}, "(ζ, ζ, 0)": {"ζ = 0": [0, 0, 0, 32, 64, 64, 66, 68, 76, 78, 83, 89, 94, 96, 100, 134, 144, 144, 543, 543, 554, 559, 559, 591, 596, 596, 600, 600, 691, 691, 698, 700, 731, 732, 735, 764, 769, 774, 774, 774, 775, 784, 784, 788, 788, 801, 803, 803, 879, 902, 902, 902, 954, 954, 958, 959, 959, 966, 969, 969, 976, 976, 980, 980, 983, 997, 997, 1003, 1003, 1077, 1102, 1104, 2543, 2547, 2547, 2553, 2557, 2563, 2604, 2607, 2611, 2612, 2612, 2627], "ζ = 1/3*": [27, 47, 52, 62, 65, 68, 68, 74, 78, 83, 88, 93, 95, 103, 104, 122, 123, 138, 545, 548, 554, 560, 562, 591, 595, 596, 601, 603, 684, 688, 697, 699, 730, 735, 739, 766, 768, 773, 774, 774, 780, 782, 786, 787, 788, 792, 804, 804, 880, 902, 902, 902, 949, 951, 957, 958, 965, 966, 968, 969, 974, 975, 980, 981, 982, 998, 998, 1002, 1004, 1082, 1102, 1105, 2545, 2547, 2548, 2553, 2553, 2564, 2604, 2606, 2609, 2612, 2616, 2625], "ζ = 1/2": [28, 54, 59, 64, 67, 68, 71, 73, 74, 82, 85, 95, 102, 106, 113, 115, 117, 135, 546, 550, 554, 560, 564, 590, 593, 596, 602, 604, 683, 687, 698, 699, 730, 735, 739, 765, 770, 773, 773, 774, 777, 783, 784, 788, 788, 789, 804, 805, 881, 902, 902, 902, 946, 951, 957, 958, 964, 967, 968, 970, 973, 975, 980, 981, 981, 998, 998, 1002, 1004, 1083, 1102, 1105, 2545, 2547, 2549, 2551, 2553, 2565, 2604, 2606, 2609, 2613, 2617, 2625]}, "(0, 0, ζ)": {"ζ = 0": [0, 0, 0, 32, 64, 64, 64, 68, 76, 76, 89, 89, 96, 96, 97, 133, 144, 144, 543, 543, 554, 559, 559, 591, 596, 596, 600, 600, 691, 691, 698, 700, 731, 731, 737, 764, 769, 774, 774, 774, 775, 784, 784, 788, 788, 801, 803, 803, 879, 902, 902, 902, 954, 954, 958, 959, 959, 966, 969, 969, 976, 976, 980, 980, 983, 997, 997, 1003, 1003, 1079, 1102, 1102, 2543, 2547, 2547, 2553, 2553, 2557, 2604, 2604, 2612, 2612, 2622, 2627], "ζ = 3/4*": [25, 55, 55, 63, 70, 70, 77, 79, 79, 88, 88, 93, 93, 93, 108, 116, 128, 128, 547, 547, 554, 561, 561, 591, 596, 596, 602, 602, 687, 687, 697, 699, 733, 733, 737, 764, 767, 774, 774, 774, 776, 786, 786, 787, 787, 795, 804, 804, 881, 902, 902, 902, 949, 949, 954, 963, 963, 968, 968, 969, 974, 974, 981, 981, 982, 998, 998, 1002, 1004, 1082, 1103, 1103, 2545, 2547, 2547, 2552, 2552, 2563, 2604, 2604, 2612, 2612, 2618, 2626], "ζ = 3/2": [52, 56, 56, 71, 73, 73, 75, 80, 80, 86, 87, 87, 104, 104, 107, 107, 120, 128, 550, 550, 553, 563, 563, 591, 593, 593, 604, 604, 683, 683, 696, 699, 734, 734, 735, 764, 770, 773, 774, 774, 775, 784, 784, 786, 789, 789, 805, 805, 882, 902, 903, 903, 946, 946, 950, 964, 964, 966, 966, 972, 973, 973, 981, 981, 981, 998, 998, 1002, 1005, 1085, 1104, 1104, 2548, 2548, 2548, 2550, 2550, 2565, 2604, 2604, 2612, 2612, 2617, 2623]}}, "density_of_states": {"bin_width_cm-1": 200, "percent_of_modes": [21, 0, 10, 24, 25, 6, 0, 0, 0, 0, 0, 0, 7, 7]}, "mean_frequency_cm-1": 915, "mean_frequency_by_element_cm-1": {"K": 80, "B": 722, "H": 1386, "Br": 71}, "debye_temperature_of_the_mean_frequency_K": 1755, "widest_gap_cm-1": 1438, "branch_groups": [{"branches": 18, "range_cm-1": [0, 147], "kinetic_energy_percent": {"K": 50, "B": 29, "Br": 17}}, {"branches": 5, "range_cm-1": [543, 564], "kinetic_energy_percent": {"B": 87, "H": 13}}, {"branches": 5, "range_cm-1": [590, 604], "kinetic_energy_percent": {"B": 89, "H": 10}}, {"branches": 4, "range_cm-1": [683, 700], "kinetic_energy_percent": {"B": 72, "H": 28}}, {"branches": 3, "range_cm-1": [730, 740], "kinetic_energy_percent": {"B": 55, "H": 45}}, {"branches": 13, "range_cm-1": [764, 805], "kinetic_energy_percent": {"B": 59, "H": 41}}, {"branches": 1, "range_cm-1": [879, 882], "kinetic_energy_percent": {"B": 58, "H": 42}}, {"branches": 3, "range_cm-1": [902, 903], "kinetic_energy_percent": {"H": 51, "B": 49}}, {"branches": 13, "range_cm-1": [946, 983], "kinetic_energy_percent": {"H": 66, "B": 34}}, {"branches": 4, "range_cm-1": [997, 1005], "kinetic_energy_percent": {"H": 74, "B": 26}}, {"branches": 1, "range_cm-1": [1077, 1085], "kinetic_energy_percent": {"H": 55, "B": 45}}, {"branches": 2, "range_cm-1": [1102, 1105], "kinetic_energy_percent": {"H": 59, "B": 41}}, {"branches": 6, "range_cm-1": [2543, 2566], "kinetic_energy_percent": {"H": 91}}, {"branches": 6, "range_cm-1": [2604, 2627], "kinetic_energy_percent": {"H": 91}}], "zero_point_energy_meV_per_atom": 170.1, "vibrational_free_energy_meV_per_atom": {"50 K": 170, "100 K": 168, "200 K": 160, "298 K": 149, "600 K": 94, "1000 K": -20}, "vibrational_entropy_J_per_K_mol_atoms": {"50 K": 2.2, "100 K": 5.1, "200 K": 9.0, "298 K": 12.5, "600 K": 22.3, "1000 K": 32.1}, "isochoric_heat_capacity_J_per_K_mol_atoms": {"50 K": 3.4, "100 K": 4.8, "200 K": 7.1, "298 K": 10.5, "600 K": 17.3, "1000 K": 20.8}, "isochoric_specific_heat_at_298_K_J_per_g_K": 0.869, "mean_on_site_force_constant_N_per_m": {"K": 16, "B": 447, "H": 153, "Br": 26}, "rms_displacement_along_one_axis_at_298_K_Å": null, "rms_displacement_along_one_axis_at_0_K_Å": null, "rms_displacement_by_axis_at_298_K_Å": null}, "ground_state": {"method": "r²SCAN", "program": "dft", "energy_above_hull_meV_per_atom": 4, "magnetic_order": "none"}, "notes_on_the_results": {"notes": ["The mode of 21 cm⁻¹ at q = (1/2, 0, 1/2) is within the calculation's noise of zero, and so might be imaginary.", "The optical frequencies at Γ are without the shift of the longitudinal modes, which takes none above the highest.", "The zone's boundary is listed only where a wave doubles the cell. The softest mode there has 50% of its kinetic energy on B, 36% on K and 12% on H, and moves the atoms mostly perpendicular to c. H moves furthest.", "A mode at Γ or on the zone's boundary is too soft, beside the calculation's noise, to be sure of its frequency or that it's real, so the displacements are unsettled and may be far off, and the sums at 50 to 200 K are less sure than the rest."]}, "run_times": {"this_property": ["r²SCAN single point, 23 runs (28 atoms, 32 k-points): 10 to 20 s each on 4 vCPUs (AMD EPYC), summing to 6.0 min.", "r²SCAN single point, 59 runs (56 atoms, 16 k-points): 7 to 13 s each on 16 vCPUs (AMD EPYC), summing to 10 min.", "r²SCAN DFPT permittivity and Born charges with their ground state (28 atoms, 32 k-points, further k-points of its own for the field's response): 10 s on 16 vCPUs (AMD EPYC).", "phonopy, phonon spectrum and thermal properties from given force constants (28 atoms): 5 s on 4 vCPUs (AMD EPYC).", "phonopy, phonon density of states from given force constants (28 atoms): 2 s on 4 vCPUs (AMD EPYC).", "phonopy, phonon dispersion from given force constants (28 atoms): 2 s on 4 vCPUs (AMD EPYC).", "Together these used 3.2 vCPU-hours."]}}